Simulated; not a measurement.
{"formula": "C15H15NO8", "space_group": "P-1", "property": "point defect", "of": {"defect": "O vacancy", "site": ["O", "2i", 0.2399, 0.1785, 0.4592]}, "method": {"name": "r²SCAN+rVV10 supercell at one k-point, searched from several starting structures in PBEsol, corrected for its size, and set against HSE06's band edges", "program": "VASP 6.6.1, with our DFT code for the band edges and the permittivity, and pydefect 0.10.1 for the correction", "known_error": "Seven anion vacancies' levels were 0.6 eV from measured ones on average; formation energies were 0.5 eV off for Schottky and Frenkel pairs, nearly all in halides, and a like calculation of neutral oxygen vacancies was 0.8 eV off."}, "notes": ["The remaining notes are on the crystal's structure and ground state.", "In a crystal of molecules, the gap in r²SCAN+rVV10 was typically 35 to 45% narrower than by G₀W₀ in our tests."], "caution": "Some of these results are doubtful; see the notes after them.", "structure": {"cell": {"a": 7.743, "b": 7.926, "c": 13.184, "alpha": 75.27, "beta": 75.21, "gamma": 70.94}, "sites": [["C", "2i", 0.0392, 0.0692, 0.2931], ["C", "2i", 0.0874, 0.9782, 0.1975], ["C", "2i", 0.1071, 0.752, 0.888], ["C", "2i", 0.1365, 0.6329, 0.9923], ["C", "2i", 0.144, 0.5341, 0.656], ["C", "2i", 0.1679, 0.8227, 0.6895], ["C", "2i", 0.171, 0.4119, 0.5912], ["C", "2i", 0.2009, 0.6928, 0.6156], ["C", "2i", 0.2184, 0.7198, 0.7949], ["C", "2i", 0.2546, 0.4504, 0.4848], ["C", "2i", 0.2828, 0.7288, 0.5079], ["C", "2i", 0.2948, 0.8836, 0.1625], ["C", "2i", 0.31, 0.6078, 0.4416], ["C", "2i", 0.3314, 0.3818, 0.0843], ["C", "2i", 0.3964, 0.1269, 0.8454], ["H", "2i", 0.0203, 0.7892, 0.1594], ["H", "2i", 0.0704, 0.9664, 0.3637], ["H", "2i", 0.0786, 0.5055, 0.7394], ["H", "2i", 0.1262, 0.1598, 0.2794], ["H", "2i", 0.1284, 0.2889, 0.6227], ["H", "2i", 0.2239, 0.3116, 0.1141], ["H", "2i", 0.253, 0.9169, 0.6521], ["H", "2i", 0.3259, 0.8522, 0.4758], ["H", "2i", 0.3444, 0.6086, 0.7965], ["H", "2i", 0.3328, 0.4572, 0.1422], ["H", "2i", 0.3252, 0.0688, 0.8082], ["H", "2i", 0.3762, 0.6321, 0.3585], ["H", "2i", 0.356, 0.2746, 0.8244], ["H", "2i", 0.3665, 0.0867, 0.9321], ["H", "2i", 0.4665, 0.2875, 0.0635], ["O", "2i", 0.0198, 0.649, 0.0742], ["O", "2i", 0.0164, 0.1422, 0.7825], ["O", "2i", 0.0535, 0.111, 0.101], ["O", "2i", 0.2399, 0.1785, 0.4592], ["O", "2i", 0.2967, 0.5052, 0.9857], ["O", "2i", 0.3447, 0.7684, 0.108], ["O", "2i", 0.3636, 0.3502, 0.3243], ["O", "2i", 0.4069, 0.9457, 0.1948], ["N", "2i", 0.288, 0.3178, 0.4182]], "relaxed_in": "r²SCAN+rVV10", "starting_structure": "a measured one from the Crystallography Open Database"}, "values": {"stable_charges": null, "transition_levels": null, "formation_energy_with_fermi_level_at_valence_band_top_eV": null, "formation_energy_with_fermi_level_in_mid_gap_eV": null}, "ground_state": {"method": "r²SCAN+rVV10", "program": "our DFT code", "energy_above_hull_meV_per_atom": 325, "magnetic_order": "none"}, "notes_on_the_results": {"notes": ["Charges from +2 to −2 were calculated, in a supercell of 156 atoms whose images lie 9.1 Å apart. There, at one mean-value k-point, away from Γ, VASP relaxed nine defect structures with PBEsol, and then, with r²SCAN+rVV10, the best at each charge that the defect held. A relaxation stops, often at its first step in the second functional, once it is predicted to gain under 4 meV more in the first or 8 meV in the second, and that gain is counted. One that runs out of steps may have up to 50 meV left. The size correction (after Kumagai and Oba) uses a static permittivity of 2.9 to 3.7 by axis. Of three sites it is on the one that is lowest at a charge of 0, by 0.25 and 0.49 eV in PBEsol. Its other charges were started only there, and on another site its levels may differ. Of the eight sites that O has, only three were calculated.", "The band edges are HSE06's, by our DFT code, 3.3 eV apart. Aligned by the mean electrostatic potential, HSE06's valence-band top lies 0.51 eV below r²SCAN+rVV10's, and its conduction-band bottom 0.45 eV above r²SCAN+rVV10's, whose gap is 2.30 eV with the supercell's settings. Unless it is said below, a deep level stays put while those edges move, so its depth changes by that edge's shift.", "The defect's levels aren't settled, since at a charge of +1 a run didn't finish or didn't settle.", "The study goes on without counting those runs of the defect, so none of the numbers below is settled. That leaves no calculated state at a charge of +1, though one there may be stable. It may lie far lower, so any formation energy below may be far too high, and any charge beyond those that were calculated is a guess. The states that are counted give no level in the gap.", "At a charge of 0, its nearest N (at first 1.23 Å away) moves about 0.05 Å inwards.", "Formation energy, not settled: −0.32 eV with the Fermi level in mid-gap (−0.32 eV at the valence-band top and −0.32 eV at the conduction-band bottom), with a chemical potential, counted from the element at 0 K, of −2.08 eV for O, in equilibrium with elemental C, solid H₂O from the Materials Project, solid NH₄HCO₃ from the Materials Project and solid CO₂ from the Materials Project. By these energies the crystal can't form from H₂, N₂ and O₂ at 1000 K and 1 bar (−0.71 eV for H, −1.03 eV for N and −1.10 eV for O), so, of the growths that its competing phases allow, the one that needs the least of those gases is taken, whether or not it is the best. Where the energy is below zero, the defect would form until it had moved the Fermi level. These energies put the crystal 325 meV per atom above its competing phases of other formulas, so it is taken as level with them, which narrows the chemical potentials' range or fixes them."]}, "run_times": {"this_property": ["Our DFT code, r²SCAN single point, 2 runs (78 atoms): 13 s (18 k-points) and 26 s (75 k-points) on 16 vCPUs.", "Our DFT code, r²SCAN single point with band energies, 3 runs (78 atoms): from 31 s (18 k-points, bands at 60 k-points) to 48 s (18 k-points, bands at 96 k-points) on 16 vCPUs (Intel Xeon), summing to 2.0 min.", "Our DFT code, HSE06 single point with band energies (78 atoms, 12 k-points, bands at 3 k-points): 6.3 min on 32 vCPUs (Intel Xeon).", "Our DFT code, r²SCAN DFPT Γ-point phonons, permittivity and Born charges with their ground state (78 atoms, 24 k-points, further k-points of its own for the field's response): 11 min on 16 vCPUs (Intel Xeon).", "pydefect, finite-size charge corrections, 8 runs: 2 to 4 s each on 4 vCPUs (Intel Xeon), summing to 20 s.", "Its runs, timed or not, include those on the perfect crystal, and any on an element, but not those behind its hull of competing phases."]}}